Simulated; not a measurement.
{"material": "amorphous SiO₂/largely crystalline HfO₂ with an oxide layer of 50% Ce and 50% Ga", "family": "dipole layers between amorphous silica and largely crystalline hafnia", "design": {"dopant": "Ce", "codopant": "Ga", "share": 50}, "added_cations_1e14_per_cm2": {"Ce": 3.63, "Ga": 3.63}, "method": "Learned potentials made this structure. NEP89 quenched the two films, and PET-MAD relaxed them, and then, with every mass set to 25 u, melted the middle of the stack at 5000 K, held it at 3200 K for 4.5 ps, cooled it to 1400 K in 9 ps and then to 100 K, and relaxed it. r²SCAN at 500 eV (PAW, Γ point, dipole correction) then relaxed it for up to 12 steps, towards 0.12 eV/Å. Atoms tagged 0 stayed where the potentials put them, and those tagged 2 moved as one body. The undoped stacks' and crystalline oxides' values were calculated beforehand in the DFT code, with the same PAW files. A threshold shift is the vacuum step of a blank, which is the same stack with a layer of HfO₂, less this stack's.", "check_against_measurements": "This method missed its check: for six elements, differences between mean shifts were 0.32 V off, where 0.25 was allowed and predicting no change gives 0.44. That supports a large change's direction, and not its size. The other quantities are unchecked. No measured shift was compared for Ce. No measured shift was compared for Ga.", "limits": "There is no silicon channel, gate metal or fixed charge, and the layer was put at the interface by hand. The potentials have no explicit long-range electrostatics. PET-MAD's energies favour large dipoles more than r²SCAN's do, so it probably exaggerates differences between layers. The slab's free faces can set its gap. The melt's height is fixed by an assumed volume for each oxide, which the added thickness mostly repeats.", "note": "This is one small glass. Its step scatters from glass to glass by 0.6 to 1.2 V, depending on the layer, so only the mean of many is a prediction. A state's shares are as the DFT code divides it among the atoms, and another division would give other shares.", "zero_of_the_shifts": "The blank only adds HfO₂ to HfO₂, which should shift nothing, yet its vacuum step lies 0.26 ± 0.05 V from that of the stack with no layer, for an unknown cause. So the zero of these shifts is unsure by about that much, and those from the blank were mostly more negative than the measured ones. This layer's mean shift is negative from the blank and positive from the stack with no layer, so the calculation doesn't show which way it moves a threshold.", "threshold_shift_of_all_cells_V": {"mean": -0.253, "standard_error": 0.059, "cells": 126, "mean_from_the_stack_with_no_layer": 0.024}, "r2SCAN": {"vacuum_step_hafnia_less_silica_eV": -1.771, "slab_gap_eV": 1.327, "highest_filled_state_shares": {"O": 0.94, "Si": 0.04, "Hf": 0.0, "Ga": 0.02, "Ce": 0.0}, "lowest_empty_state_shares": {"O": 0.04, "Si": 0.0, "Hf": 0.0, "Ga": 0.0, "Ce": 0.96}, "threshold_shift_V": 0.145, "largest_force_left_eV_per_angstrom": 0.05, "dopants": {"Ce": {"effective_coordination_number": 4.97, "oxygen_bond_angstrom": 2.247, "share_of_its_oxygens_on_Si": 0.38, "share_of_its_oxygens_on_Hf": 0.67}, "Ga": {"effective_coordination_number": 4.15, "oxygen_bond_angstrom": 1.878, "share_of_its_oxygens_on_Si": 0.5, "share_of_its_oxygens_on_Hf": 0.5}}, "Si_O_Si_bridges": 41, "oxygens_on_one_Si": 14, "O_O_bonds": 0}, "structure_from_the_learned_potentials": {"cell_angstrom": [10.5, 10.5, 29.0], "elements": "O Si O O O O O O O O O O O Si Si Si O O Si Si O O O O Si Si O Si Si O Si O Si O O O O Si O Si Si O O O Si O O O O O Si O O O O O O O Si O Si O Si O O Si Si Si Si O O O O Hf O O O Hf O O O Hf O O Hf O O Hf Hf O O Hf O O O O Hf O O O O Hf Hf O Hf O Hf Hf O Hf O O O Hf O O Hf O O Hf O O O Hf Hf O Hf O O O O Hf Hf O O Hf O O O O O Hf O O Ga O Ce O O O Ce Ga Ce O O O O Ga O O O Ce O O O Ga", "tags": "1001100011101111001100100000111001101100011111010110100111100001110011001211212221112211222111111221212222212112122211212211211122122112211122211111111111111111111111", "positions_angstrom": [[4.354, 6.842, 16.834], [8.002, 7.991, 6.017], [7.133, 3.147, 7.388], [7.854, 6.666, 9.472], [0.936, 5.996, 10.393], [8.863, 3.274, 5.48], [6.727, 7.056, 5.63], [1.797, 2.548, 8.467], [2.113, 1.392, 11.429], [6.765, 4.323, 16.516], [2.696, 7.899, 9.67], [3.029, 1.208, 6.553], [9.044, 10.373, 12.007], [6.92, 8.381, 15.049], [8.961, 3.49, 12.804], [4.154, 3.715, 14.109], [7.755, 9.486, 5.355], [6.931, 1.698, 5.131], [4.769, 4.746, 11.29], [2.43, 10.328, 11.545], [6.109, 5.636, 7.763], [7.339, 0.576, 7.491], [0.114, 3.449, 10.193], [2.779, 5.827, 8.368], [5.842, 5.8, 6.176], [6.678, 1.872, 8.258], [9.803, 2.257, 7.936], [6.895, 0.259, 5.933], [4.02, 8.815, 9.427], [2.002, 7.299, 18.023], [0.436, 4.679, 11.219], [10.271, 7.116, 8.148], [10.006, 3.238, 6.617], [0.446, 1.91, 20.324], [5.096, 3.22, 10.871], [5.298, 10.439, 5.935], [5.96, 5.564, 10.56], [6.353, 2.242, 11.26], [10.113, 4.796, 7.063], [2.876, 5.554, 6.769], [8.895, 7.682, 8.806], [7.022, 1.832, 9.822], [9.534, 4.842, 12.051], [5.648, 1.052, 12.125], [8.442, 10.421, 13.529], [5.38, 2.732, 14.624], [8.03, 8.326, 7.601], [3.46, 5.538, 10.797], [1.516, 6.285, 6.184], [0.355, 2.214, 16.224], [10.051, 10.001, 10.769], [4.183, 9.732, 8.1], [7.595, 2.969, 12.046], [0.881, 2.665, 5.968], [4.234, 6.1, 6.045], [7.605, 9.006, 13.708], [9.368, 8.827, 9.878], [3.721, 9.88, 10.636], [2.431, 6.316, 9.841], [3.01, 3.944, 6.575], [10.464, 6.344, 6.724], [6.355, 4.455, 5.361], [4.367, 0.51, 7.138], [7.781, 1.867, 16.547], [10.445, 0.791, 9.858], [6.258, 6.432, 9.234], [2.219, 2.569, 6.887], [7.271, 3.165, 5.775], [0.342, 2.217, 9.189], [5.318, 7.791, 9.355], [9.401, 7.14, 5.718], [5.075, 1.674, 8.041], [9.463, 2.103, 18.322], [9.232, 10.06, 23.441], [5.514, 2.511, 18.273], [9.154, 4.586, 17.811], [5.731, 8.597, 22.048], [9.262, 0.725, 19.797], [2.232, 0.82, 21.861], [2.232, 3.345, 22.049], [7.482, 0.854, 23.817], [7.555, 3.208, 18.216], [0.688, 5.041, 16.212], [4.188, 4.713, 19.768], [7.481, 7.478, 22.338], [3.98, 6.105, 23.809], [3.089, 2.51, 13.777], [9.58, 0.812, 16.503], [2.232, 10.062, 23.442], [3.983, 8.913, 23.869], [9.23, 0.814, 21.858], [2.13, 0.833, 19.723], [7.534, 1.984, 20.044], [10.169, 2.409, 12.966], [9.168, 9.953, 18.114], [7.405, 4.694, 19.695], [7.551, 8.504, 18.369], [3.982, 0.854, 23.813], [2.232, 8.595, 22.05], [0.541, 4.774, 19.554], [5.732, 6.071, 21.856], [2.529, 5.977, 16.303], [3.982, 2.23, 22.342], [9.232, 3.34, 22.053], [5.732, 4.814, 23.438], [7.479, 3.664, 23.868], [3.98, 7.481, 22.339], [0.426, 8.551, 18.409], [7.481, 8.912, 23.864], [3.998, 8.99, 16.911], [5.746, 9.395, 17.938], [0.483, 3.661, 23.868], [2.562, 4.722, 17.936], [5.733, 10.063, 23.441], [9.233, 8.592, 22.05], [0.479, 6.102, 23.818], [9.26, 5.79, 19.642], [0.513, 7.247, 20.181], [9.235, 6.064, 21.857], [2.312, 6.014, 19.66], [2.226, 6.069, 21.859], [3.982, 3.664, 23.867], [10.272, 7.357, 14.962], [0.615, 3.577, 17.711], [0.481, 7.475, 22.343], [0.749, 9.744, 16.731], [5.761, 6.017, 19.794], [2.214, 2.306, 18.335], [0.482, 8.911, 23.869], [7.481, 6.105, 23.809], [3.896, 1.868, 20.251], [2.231, 4.813, 23.441], [7.48, 2.227, 22.343], [9.357, 7.241, 18.153], [3.31, 10.059, 18.609], [0.482, 2.226, 22.342], [5.732, 3.347, 22.047], [7.537, 7.276, 20.211], [7.877, 8.601, 16.325], [7.456, 9.941, 19.875], [5.734, 0.821, 21.86], [9.232, 4.812, 23.441], [0.48, 0.852, 23.813], [8.44, 3.959, 14.308], [3.828, 3.224, 18.737], [3.362, 10.435, 15.659], [5.648, 0.556, 19.513], [3.662, 4.722, 15.262], [9.717, 10.428, 14.594], [5.451, 9.073, 15.236], [1.281, 9.284, 14.705], [1.524, 2.555, 12.718], [4.726, 0.507, 13.992], [7.449, 1.078, 14.065], [6.549, 6.689, 18.025], [1.608, 4.292, 12.243], [6.818, 6.735, 14.987], [5.901, 5.942, 16.413], [2.543, 7.872, 15.475], [4.699, 4.682, 12.913], [0.994, 9.501, 11.409], [9.173, 5.983, 15.782], [2.874, 9.995, 13.094], [4.022, 7.195, 20.191], [0.581, 9.967, 19.774], [7.174, 2.817, 15.075]]}, "structure_after_r2SCAN": {"cell_angstrom": [10.5, 10.5, 29.0], "elements": "O Si O O O O O O O O O O O Si Si Si O O Si Si O O O O Si Si O Si Si O Si O Si O O O O Si O Si Si O O O Si O O O O O Si O O O O O O O Si O Si O Si O O Si Si Si Si O O O O Hf O O O Hf O O O Hf O O Hf O O Hf Hf O O Hf O O O O Hf O O O O Hf Hf O Hf O Hf Hf O Hf O O O Hf O O Hf O O Hf O O O Hf Hf O Hf O O O O Hf Hf O O Hf O O O O O Hf O O Ga O Ce O O O Ce Ga Ce O O O O Ga O O O Ce O O O Ga", "tags": "1001100011101111001100100000111001101100011111010110100111100001110011001211212221112211222111111221212222212112122211212211211122122112211122211111111111111111111111", "positions_angstrom": [[4.77, 6.759, 16.763], [8.002, 7.991, 6.017], [7.133, 3.147, 7.388], [7.882, 6.659, 9.481], [1.005, 5.978, 10.416], [8.863, 3.274, 5.48], [6.727, 7.056, 5.63], [1.797, 2.548, 8.467], [2.241, 1.36, 11.487], [7.132, 4.181, 16.464], [2.785, 7.866, 9.728], [3.029, 1.208, 6.553], [9.152, 10.423, 11.915], [7.299, 8.244, 14.941], [9.101, 3.433, 12.758], [4.428, 3.642, 14.069], [7.755, 9.486, 5.355], [6.931, 1.698, 5.131], [4.857, 4.694, 11.255], [2.54, 10.3, 11.583], [6.109, 5.636, 7.763], [7.339, 0.576, 7.491], [0.153, 3.417, 10.208], [2.779, 5.827, 8.368], [5.842, 5.8, 6.176], [6.678, 1.872, 8.258], [9.803, 2.257, 7.936], [6.895, 0.259, 5.933], [4.082, 8.807, 9.429], [2.492, 7.278, 17.873], [0.519, 4.646, 11.217], [10.271, 7.116, 8.148], [10.006, 3.238, 6.617], [0.948, 1.814, 20.167], [5.195, 3.159, 10.874], [5.298, 10.439, 5.935], [6.014, 5.529, 10.52], [6.479, 2.206, 11.237], [10.113, 4.796, 7.063], [2.876, 5.554, 6.769], [8.895, 7.682, 8.806], [7.12, 1.831, 9.791], [9.622, 4.822, 12.053], [5.831, 0.958, 12.045], [8.66, 10.35, 13.456], [5.664, 2.644, 14.502], [8.03, 8.326, 7.601], [3.521, 5.446, 10.776], [1.516, 6.285, 6.184], [0.836, 2.141, 16.086], [10.162, 9.982, 10.718], [4.183, 9.732, 8.1], [7.714, 2.924, 12.043], [0.881, 2.665, 5.968], [4.234, 6.1, 6.045], [7.947, 8.872, 13.589], [9.43, 8.812, 9.869], [3.812, 9.859, 10.654], [2.498, 6.283, 9.856], [3.01, 3.944, 6.575], [10.464, 6.344, 6.724], [6.355, 4.455, 5.361], [4.367, 0.51, 7.138], [8.258, 1.757, 16.435], [10.581, 0.744, 9.798], [6.293, 6.427, 9.216], [2.219, 2.569, 6.887], [7.271, 3.165, 5.775], [0.358, 2.209, 9.169], [5.384, 7.801, 9.35], [9.401, 7.14, 5.718], [5.075, 1.674, 8.041], [9.963, 2.003, 18.191], [9.742, 9.93, 23.293], [6.032, 2.315, 18.137], [9.602, 4.474, 17.633], [6.242, 8.467, 21.9], [9.764, 0.616, 19.655], [2.742, 0.69, 21.713], [2.743, 3.215, 21.901], [7.993, 0.724, 23.669], [8.048, 3.071, 18.116], [1.098, 4.975, 16.073], [4.728, 4.591, 19.516], [7.992, 7.348, 22.19], [4.491, 5.975, 23.661], [3.29, 2.521, 13.77], [10.07, 0.727, 16.369], [2.743, 9.932, 23.294], [4.494, 8.782, 23.721], [9.74, 0.684, 21.71], [2.62, 0.746, 19.591], [8.033, 1.86, 19.908], [10.309, 2.366, 12.931], [9.641, 9.852, 17.976], [7.9, 4.578, 19.557], [8.021, 8.394, 18.205], [4.493, 0.724, 23.664], [2.743, 8.465, 21.902], [0.979, 4.675, 19.418], [6.243, 5.941, 21.708], [2.932, 5.95, 16.184], [4.492, 2.1, 22.194], [9.742, 3.21, 21.905], [6.243, 4.684, 23.29], [7.989, 3.534, 23.72], [4.491, 7.351, 22.191], [0.88, 8.471, 18.247], [7.991, 8.782, 23.716], [4.423, 8.896, 16.816], [6.181, 9.257, 17.856], [0.994, 3.531, 23.72], [2.948, 4.696, 17.816], [6.243, 9.933, 23.293], [9.744, 8.461, 21.902], [0.99, 5.972, 23.67], [9.73, 5.701, 19.506], [1.009, 7.152, 20.016], [9.746, 5.934, 21.709], [2.788, 5.946, 19.503], [2.737, 5.939, 21.711], [4.493, 3.534, 23.719], [10.604, 7.15, 14.734], [1.112, 3.491, 17.58], [0.992, 7.345, 22.195], [1.133, 9.599, 16.485], [6.263, 5.906, 19.638], [2.734, 2.231, 18.185], [0.993, 8.781, 23.721], [7.992, 5.975, 23.661], [4.398, 1.76, 20.108], [2.742, 4.683, 23.293], [7.991, 2.097, 22.195], [9.837, 7.136, 17.989], [3.754, 9.942, 18.518], [0.993, 2.096, 22.194], [6.242, 3.216, 21.899], [8.041, 7.158, 20.058], [8.276, 8.556, 16.183], [7.949, 9.817, 19.734], [6.245, 0.69, 21.712], [9.743, 4.682, 23.293], [0.99, 0.722, 23.665], [8.651, 3.872, 14.291], [4.366, 3.062, 18.59], [4.0, 10.51, 15.71], [6.144, 0.411, 19.396], [4.138, 4.653, 15.288], [9.989, 10.371, 14.456], [5.811, 8.873, 15.12], [1.383, 8.915, 14.441], [1.685, 2.544, 12.754], [5.023, 0.405, 13.952], [7.607, 0.926, 14.038], [7.047, 6.565, 17.858], [1.686, 4.275, 12.254], [7.261, 6.589, 14.921], [6.26, 5.8, 16.302], [2.93, 7.816, 15.308], [4.863, 4.666, 12.877], [1.087, 9.482, 11.426], [9.508, 5.715, 15.676], [2.987, 9.91, 13.121], [4.514, 7.064, 20.041], [1.066, 9.879, 19.609], [7.43, 2.664, 15.051]]}, "run_times": ["melt and quench of 2 cells with the learned potential PET-MAD, 64 runs (166 atoms): 2,570 to 5,156 s each on 4 vCPUs (AMD EPYC, Intel Xeon).", "r²SCAN relaxation, 128 runs (166 atoms): 388 to 4,850 s each on 16 vCPUs (AMD EPYC, Intel Xeon).", "HSE06 single point, 4 runs (166 atoms): 879 to 1,239 s each on 16 vCPUs (AMD EPYC, Intel Xeon)."]}